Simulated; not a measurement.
{"formula": "MgCu3Zn9", "space_group": "C2/m", "property": "Bader charges", "method": {"name": "r²SCAN, with Bader's analysis of the density", "program": "our DFT code", "known_error": "In our tests on over 100 crystals, our DFT code's and VASP's mean charges of an element differed by 0.01 e in the median, and by about 0.3 e at most, in perchlorates, where our DFT code's match a calculation with all the electrons."}, "notes": ["Sites are numbered by element in the order of the structure's list, and are given only where an element's atoms differ by 0.05 e or more.", "A Bader charge is not an oxidation state: in a salt it's usually smaller, and in an alloy it also counts how the atoms share the space.", "Our own script averages the atoms' charges, and gives any maximum of the density on a bond between two like atoms of a non-metal or metalloid to those atoms.", "Electrons between the atoms, as in an electride, count as an atom's unless the density has a maximum there."], "values": {"mean_charges_e": {"Mg": 1.61, "Cu": -0.32, "Zn": -0.07}, "charges_of_unlike_sites_e": {"Zn1": -0.12, "Zn2": -0.11, "Zn3": -0.02}, "mean_basin_volumes_Å3": {"Mg": 6.7, "Cu": 13.7, "Zn": 15.0}}, "structure": {"cell": {"a": 4.994, "b": 12.09, "c": 6.535, "beta": 111.8}, "sites": [["Mg", "2a", 0, 0, 0], ["Cu", "2c", 0, 0, 0.5], ["Cu", "4e", 0.25, 0.25, 0], ["Zn", "2d", 0, 0.5, 0.5], ["Zn", "8j", 0.1114, 0.3899, 0.2166], ["Zn", "8j", 0.1616, 0.1755, 0.3434]], "relaxed_in": "r²SCAN", "starting_structure": "a calculated one from the Alexandria database"}, "ground_state": {"method": "r²SCAN", "program": "our DFT code", "energy_above_hull_meV_per_atom": 28, "magnetic_order": "none"}, "run_times": {"this_property": ["Our DFT code, r²SCAN single point with Bader charges (13 atoms, 480 k-points): 30 s on 16 vCPUs (AMD EPYC)."]}}